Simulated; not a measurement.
{"formula": "Cr2B", "space_group": "C2/m", "property": "plasma frequency and Fermi velocity", "method": {"name": "r²SCAN", "program": "The DFT code and BoltzTraP2 26.3.1", "known_error": "In our tests on 28 metals, its plasma frequencies missed the measured ones by 13% in the median and were mostly too high, most of all in the magnets Fe and FeSn, at 1.7 and 2.6 times the measured."}, "notes": ["BoltzTraP2 interpolated the bands from 2570 irreducible k-points. The sums over the Fermi surface are at 300 K, without spin–orbit coupling. The plasma frequency is Drude's, unscreened. All electrons are taken to have one mean free path λ, which isn't calculated. Correlations that make electrons heavier are left out.", "The remaining notes are on the crystal's structure and ground state.", "r²SCAN puts the magnetic metals Cr, Fe and Co too low in energy beside many of their compounds, so one that has been made can seem unstable, most of all where that element is among its competing phases."], "values": {"plasma_frequency_eV": 3.68, "rms_fermi_velocity_1e5_m_per_s": 2.75, "resistivity_times_mean_free_path_1e-16_ohm_m2": 10.7, "lowest_plasma_frequency_eV": 3.13, "highest_plasma_frequency_eV": 4.17, "resistivity_times_mean_free_path_along_best_axis_1e-16_ohm_m2": 8.22, "resistivity_times_mean_free_path_along_worst_axis_1e-16_ohm_m2": 14.3}, "structure": {"cell": {"a": 7.956, "b": 2.882, "c": 5.905, "beta": 124.25}, "sites": [["Cr", "4i", 0.0883, 0, 0.3615], ["Cr", "4i", 0.332, 0, 0.9287], ["B", "4i", 0.3755, 0, 0.3458]], "relaxed_in": "r²SCAN", "starting_structure": "a calculated one from the Alexandria database"}, "ground_state": {"method": "r²SCAN", "program": "dft", "energy_above_hull_meV_per_atom": 115, "magnetic_order": "none"}, "notes_on_the_results": {"notes": ["The plasma frequency is 4.17 eV at 13° from the normal to the ab plane, 3.67 at 13° from a and 3.13 along b, with a root mean square of 3.68. On their own k-mesh, these sums have 0.64 states per eV and atom at the Fermi level.", "The resistivity times λ is 8.22 × 10⁻¹⁶ Ω m² at 13° from the normal to the ab plane, 11.3 at 13° from a and 14.3 along b, with a harmonic mean of 10.7.", "The remaining notes are on the crystal's structure and ground state.", "Another structure of this formula, one from the Materials Project in space group Fddd, lies 56 meV per atom below the crystal."]}, "run_times": {"this_property": ["r²SCAN single point with band energies, 3 runs (6 atoms, 800 k-points): from 12 s (bands at 320 k-points) to 19 s (bands at 357 k-points) on 4 vCPUs (AMD EPYC), summing to 47 s.", "r²SCAN single point with band energies, 3 runs (6 atoms, 800 k-points): from 8 s (bands at 1,285 k-points) to 9 s (bands at 947 k-points) on 16 vCPUs (AMD EPYC), summing to 25 s.", "BoltzTraP2, band interpolation and Boltzmann transport, 3 runs (6 atoms, 6 bands): from 5 s (357 irreducible k-points) to 34 s (2,570 irreducible k-points) on 4 vCPUs (AMD EPYC), summing to 46 s.", "Together these used 13 vCPU-minutes."]}}